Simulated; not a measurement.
{"formula": "BeCN2", "space_group": "I-42d", "property": "Seebeck coefficient against doping and temperature", "of": {"carriers": "electrons"}, "method": {"name": "Boltzmann equation at a constant relaxation time, on r²SCAN's bands with spin–orbit coupling", "program": "The DFT code and BoltzTraP2 26.3.1"}, "notes": ["BoltzTraP2 interpolated the bands from 137 k-points that symmetry leaves distinct, and misses further points near the edges by about 1 meV.", "Each mass is that of one parabolic band with as many electrons and the same conductivity or Seebeck coefficient.", "The values without an axis are for grains of all orientations side by side.", "While one sign of carrier conducts, the coefficient depends on how the relaxation time changes with energy, and not on its length. The second set of values has scattering in proportion to the density of states, which in doped crystals missed measurements by more, nearly always falling short, and sometimes had the wrong sign.", "Doping only moves the Fermi level in the static crystal's bands, which is crude at 10²¹ per cm³. Phonon drag and polarons are left out, and whether the crystal can be so doped or so heated isn't calculated.", "The remaining notes are on the crystal's structure and ground state.", "The gap in r²SCAN is typically 20 to 30% too narrow, by our tests."], "caution": "Some of these results are doubtful; see the notes after them.", "values": {"net_doping_per_cm3": [1e+18, 1e+19, 1e+20, 1e+21], "seebeck_coefficient_microvolt_per_K": {"300 K": [-548, -351, -167, -58], "600 K": [-648, -450, -259, -110], "900 K": [-712, -514, -320, -148]}, "seebeck_coefficient_with_scattering_by_density_of_states_microvolt_per_K": {"300 K": [-495, -300, -124, 1], "600 K": [-583, -385, -193, -30], "900 K": [-635, -437, -241, -65]}, "seebeck_coefficient_by_axis_microvolt_per_K": {"a": {"300 K": [-549, -352, -168, -54], "600 K": [-645, -447, -255, -101], "900 K": [-705, -507, -312, -138]}, "c": {"300 K": [-547, -350, -166, -63], "600 K": [-651, -454, -262, -119], "900 K": [-720, -522, -327, -157]}}, "conductivity_over_relaxation_time_1e18_per_ohm_m_s": {"300 K": [0.03, 0.3, 2.9, 25], "600 K": [0.027, 0.27, 2.7, 23], "900 K": [0.024, 0.24, 2.3, 20]}, "conductivity_over_relaxation_time_by_axis_1e18_per_ohm_m_s": {"a": {"300 K": [0.023, 0.23, 2.2, 19], "600 K": [0.021, 0.21, 2.0, 17], "900 K": [0.017, 0.17, 1.7, 14]}, "c": {"300 K": [0.044, 0.44, 4.3, 38], "600 K": [0.041, 0.41, 4.0, 36], "900 K": [0.036, 0.36, 3.6, 32]}}, "fermi_level_above_the_conduction_band_bottom_eV": {"300 K": [-0.1, -0.04, 0.04, 0.21], "600 K": [-0.26, -0.14, -0.01, 0.18], "900 K": [-0.45, -0.27, -0.08, 0.14]}, "conductivity_mass_in_electron_masses": {"300 K": [0.94, 0.95, 0.96, 1.1], "600 K": [1.0, 1.0, 1.0, 1.2], "900 K": [1.2, 1.2, 1.2, 1.4]}, "seebeck_mass_in_electron_masses": {"300 K": [1.5, 1.5, 1.5, 2.0], "600 K": [1.7, 1.7, 1.7, 2.0], "900 K": [1.8, 1.8, 1.8, 2.0]}, "highest_power_factor_over_relaxation_time_1e10_W_per_m_K2_s": {"300 K": 8.6, "600 K": 28, "900 K": 44}, "doping_at_that_power_factor_per_cm3": {"300 K": 1e+21, "600 K": 1e+21, "900 K": 9e+20}, "seebeck_coefficient_at_that_power_factor_microvolt_per_K": {"300 K": -58, "600 K": -110, "900 K": -153}, "with_a_coefficient_of_at_least_100_microvolt_per_K": {"highest_power_factor_over_relaxation_time_1e10_W_per_m_K2_s": {"300 K": 8.4}, "doping_at_that_power_factor_per_cm3": {"300 K": 2e+20}, "seebeck_coefficient_at_that_power_factor_microvolt_per_K": {"300 K": -128}}, "gap_of_these_bands_eV": 4.89}, "structure": {"cell": {"a": 7.723, "c": 5.052}, "sites": [["Be", "8d", 0.0525, 0.25, 0.125], ["C", "8d", 0.5625, 0.25, 0.125], ["N", "16e", 0.0708, 0.6977, 0.3977]], "relaxed_in": "r²SCAN", "starting_structure": "a guess, made by putting other elements into another crystal's structure, and relaxing or resizing it with learned potentials"}, "ground_state": {"method": "r²SCAN", "program": "dft", "energy_above_hull_meV_per_atom": 61, "magnetic_order": "none"}, "notes_on_the_results": {"notes": ["The bands have a gap of 4.89 eV, against a gap of 4.89 eV without spin–orbit coupling.", "Within 0.3 eV of their bottom, the conduction bands have minima at a point near k = (0, 0, 0.31) (2 valleys) and at a point near k = (0.99, 0, 0.27) (2 valleys, 0.22 eV higher). Here k is in the reciprocal axes of the conventional cell. Valleys with a barrier of under 15 meV between them count as one.", "The highest power factor is sought among the dopings of 10¹⁷ to 10²¹ per cm³ that give the coefficient the carriers' own sign, and leave the Fermi level within 0.5 eV of the gap. At 300 and 600 K it is still rising at one of those limits. At 300 K its coefficient is under 100 μV/K in size, so the carriers' own conduction of heat would leave a poor thermoelectric.", "The remaining notes are on the crystal's structure and ground state.", "The crystal lies 61 meV per atom above another structure of this formula, one from our own calculations in space group Cmc2_1."], "on_the_method": {"known_error": "In our only tests with gaps over 1 eV in r²SCAN, on three oxides and TiCoSb, whose gaps reach 2.2 eV, it fell short of all 14 measured coefficients, typically by a third."}}, "run_times": {"this_property": ["r²SCAN+SOC single point with band energies, 3 runs (16 atoms, 81 k-points): from 8 s (bands at 19 k-points) to 25 s (bands at 118 k-points) on 16 vCPUs (AMD EPYC), summing to 47 s.", "BoltzTraP2, band interpolation and Boltzmann transport (16 atoms, 20 bands, 137 irreducible k-points): 11 s on 4 vCPUs (Intel Xeon).", "BoltzTraP2, band interpolation and search for valleys (16 atoms, 20 bands, 137 irreducible k-points): 3 s on 4 vCPUs (Intel Xeon).", "Together these used 13 vCPU-minutes."]}}